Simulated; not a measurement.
{"formula": "AgCu2SbS4", "space_group": "I-42m", "property": "surface energy and work function", "of": {"face": "(1 0 2)", "termination": "AgCu2SbS4, with AgCu2SbS4 at 1.93 Å beneath it as cut"}, "method": {"name": "r²SCAN on a slab", "program": "dft", "known_error": "In our r²SCAN tests, work functions were 0.2 eV too low on average and up to 0.7 (37 faces of 16 crystals), and five elements' mean surface energies within 21% of measurement; compounds' are untested."}, "notes": ["The surface stress is rough: in our test on one face of a metal, it went from 0.8 to 1.9 N/m with the mesh and the thickness.", "The cut breaks 4.6 Cu–S (2.30 Å), 2.3 Ag–S (2.54 Å) and 2.3 Sb–S (2.41 Å) bonds per nm², for the two new faces together.", "The slab is bare and stoichiometric. A learned potential (PET-OMat) chose its cut and starting positions, from which r²SCAN relaxed it. A reconstruction may have been missed, and no other thickness was tried.", "The values leave out spin–orbit coupling.", "The remaining notes are on the crystal's structure and ground state.", "r²SCAN puts Cu's and Ag's filled d levels too high, so such a compound's gap is typically 0.6 to 1.1 eV too narrow, and can close."], "caution": "Some of these results are doubtful; see the notes after them.", "structure": {"cell": {"a": 5.579, "c": 10.71}, "sites": [["Ag", "2a", 0, 0, 0], ["Cu", "4d", 0, 0.5, 0.25], ["Sb", "2b", 0, 0, 0.5], ["S", "8i", 0.2402, 0.2402, 0.3603]], "relaxed_in": "r²SCAN", "starting_structure": "a calculated one from the Alexandria database", "slab": {"atoms": 48, "thickness_A": 11.6, "surface_cell": {"a": 5.58, "b": 15.47, "gamma": 90.0}}}, "values": {"surface_energy_J_per_m2": 0.35, "work_function_eV": 5.58, "tensile_surface_stress_averaged_over_directions_N_per_m": 0.5, "outer_atoms_move_out_from_slab_middle_A": {"S": {"least": -0.16, "greatest": 0.1}, "Ag": -0.47, "Cu": {"least": -0.68, "greatest": -0.52}, "Sb": 0.2}}, "ground_state": {"method": "r²SCAN", "program": "dft", "energy_above_hull_meV_per_atom": 18, "magnetic_order": "none"}, "notes_on_the_results": {"notes": ["The atoms of so soft a crystal can stay where the learned potential left them, with forces under the limit, so the outer atoms' moves are unsure."]}, "run_times": {"this_property": ["The learned potential PET-OMat, first guess at the structure, which DFT may not use (8 atoms): 8 s on 4 vCPUs (Intel Xeon).", "The learned potential PET-OMat, screening and relaxations of candidate slabs, 3 runs (at most 112 atoms): from 55 s (1 face) to 3.9 min (13 faces) on 16 vCPUs (Intel Xeon), summing to 5.8 min.", "r²SCAN relaxation in a fixed cell, 2 runs (48 atoms, 21 k-points, cell with vacuum, 5 steps): 71 to 85 s each on 16 vCPUs (AMD EPYC).", "r²SCAN relaxation in a fixed cell (24 atoms, 49 k-points, cell with vacuum, 4 steps): 52 s on 4 vCPUs (AMD EPYC 9R45).", "r²SCAN single point, 5 runs: from 88 s (8 atoms, 1,300 k-points) to 5.1 min (16 atoms, 700 k-points) on 4 vCPUs, summing to 15 min.", "r²SCAN single point (48 atoms, 50 k-points, cell with vacuum): 2.1 min on 16 vCPUs (AMD EPYC).", "r²SCAN single point with band energies (24 atoms, 100 k-points, bands at 28 k-points, cell with vacuum): 50 s on 16 vCPUs (Intel Xeon).", "r²SCAN single point with band energies (48 atoms, 50 k-points, bands at 18 k-points, cell with vacuum): 2.4 min on 16 vCPUs (AMD EPYC).", "Together these used 4.7 vCPU-hours.", "These runs were for 3 cuts of its faces together."]}}